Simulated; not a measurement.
{"formula": "Al2CrCl8", "space_group": "Pca2_1", "property": "refractive index and optical absorption", "method": {"name": "r²SCAN+U+rVV10 by independent particles, moved to HSE06's gap, without excitons, local fields, phonons or spin–orbit coupling", "program": "dft", "known_error": "We have no test on magnets, and in our tests on 54 other crystals with direct gaps over 1.2 eV, it missed the refractive index measured below the gap by 3% on average."}, "notes": ["In a magnet one shift for all transitions is crude, and those within an ion's own shell, which colour many such crystals, are missing. Local fields would lower the index and the absorption most for light polarised perpendicular to its chains.", "The onsets share the error of HSE06's gap. In our tests on 44 magnetic insulators of 3d metals, HSE06 missed the measured gap, mostly an edge of absorption, by 0.7 eV on average, and was usually too wide.", "The remaining notes are on the crystal's structure and ground state.", "In our tests on five chlorides and bromides, the gap in r²SCAN with a U was up to 1.5 eV too narrow.", "r²SCAN+U+rVV10 can choose the wrong magnetic order, or give one to a crystal that really has none."], "caution": "The crystal's structure or ground state is in some doubt; see the notes after the results.", "structure": {"cell": {"a": 14.808, "b": 5.983, "c": 12.67}, "sites": [["Al", "4a", 0.0099, 0.1192, 0], ["Al", "4a", 0.2388, 0.6255, 0.1822], ["Cr", "4a", 0.1257, 0.2528, 0.591], ["Cl", "4a", 0.0071, 0.4744, 0.0006], ["Cl", "4a", 0.0066, 0.0174, 0.66], ["Cl", "4a", 0.1233, 0.9892, 0.9227], ["Cl", "4a", 0.1166, 0.018, 0.436], ["Cl", "4a", 0.1253, 0.4982, 0.2602], ["Cl", "4a", 0.1346, 0.4879, 0.746], ["Cl", "4a", 0.2452, 0.4872, 0.5224], ["Cl", "4a", 0.2422, 0.9808, 0.182]], "relaxed_in": "r²SCAN+U+rVV10 (U = 1 eV on Cr)", "starting_structure": "a calculated one from the Materials Project"}, "values": {"refractive_index_at_long_wavelengths": 1.67, "electronic_permittivity": 2.77, "refractive_index_at_589_nm": 1.68, "refractive_index_at_589_nm_by_polarisation": {"along a": 1.68, "along b": 1.7, "along c": 1.67}, "birefringence_at_long_wavelengths": 0.027, "birefringence_at_589_nm": 0.029, "abbe_number": 51, "onset_of_direct_absorption_at_1_per_μm_eV": 3.55, "onset_above_band_gap_eV": 0.06, "onset_of_direct_absorption_at_10_per_μm_eV": 6.81, "direct_absorption_at_589_nm_per_μm": 0, "efficiency_of_an_ideal_solar_cell_0.5_μm_thick_by_direct_absorption_percent": 0.4}, "ground_state": {"method": "r²SCAN+U+rVV10", "program": "dft", "energy_above_hull_meV_per_atom": 21, "magnetic_order": "ferromagnetic", "kind_of_order_is_decided_in_this_method": false}, "notes_on_the_results": {"notes": ["Every transition is moved up by 1.73 eV, which makes the least direct gap 3.49 eV, as in HSE06. That is also its band gap.", "The transition across r²SCAN+U+rVV10's least direct gap, at Γ, is forbidden or nearly so: its Kane energy 2|p|²/m is under 0.01 eV. No transition at that point up to 3.0 eV higher has a mean Kane energy of 1 eV.", "The polarisations' onsets lie close together: their spread, from where one reaches 1 per μm to where all do, is 0.03 eV.", "Up to 10 eV, the mean ε₂, smoothed by 0.1 eV, has a peak of 0.77 at 6.9 eV.", "The remaining notes are on the crystal's structure and ground state.", "An estimate puts this formula's other structure higher. It rests on a stored DFT result in the DFT code's r²SCAN+U, shifted by a fit to the scale of the DFT code's r²SCAN+U+rVV10. Only the shift depends on a structure that a learned potential relaxed.", "The magnetic order is undecided, since the lowest states are too close to rank with confidence."]}, "run_times": {"this_property": ["HSE06 single point with band energies (44 atoms, 4 k-points, bands at 7 k-points, spin-polarised): 95 s on 32 vCPUs (AMD EPYC).", "r²SCAN+U+rVV10 single point with independent-particle optics (44 atoms, 48 k-points, 382 bands, k·p interpolation between the k-points, spin-polarised): 7.2 min on 16 vCPUs (Intel Xeon).", "r²SCAN+U+rVV10 single point with independent-particle optics (44 atoms, 48 k-points, 1 k-point for the optics, 96 empty bands, spin-polarised): 4.8 min on 16 vCPUs (AMD EPYC).", "Together these used 4.0 vCPU-hours."]}}